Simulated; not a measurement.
{"formula": "Ga2Ti2O7", "space_group": "P2_1/c", "property": "Seebeck coefficient against doping and temperature", "of": {"carriers": "electrons"}, "method": {"name": "Boltzmann equation at a constant relaxation time, on r²SCAN's bands with spin–orbit coupling", "program": "The DFT code and BoltzTraP2 26.3.1", "known_error": "In our only tests with gaps over 1 eV in r²SCAN, on three oxides and TiCoSb, whose gaps reach 2.2 eV, it fell short of all 14 measured coefficients, typically by a third. Our checks add no k-points between the lines that a note describes, so a value can occasionally be off by several times what they show, above all where many bands cross near an edge, as in a supercell."}, "notes": ["Each mass is that of one parabolic band with as many electrons and the same conductivity or Seebeck coefficient.", "The values without an axis are for grains of all orientations side by side. In so low a symmetry the axes are the conductivity's principal ones, which are found anew at each doping and temperature.", "While one sign of carrier conducts, the coefficient depends on how the relaxation time changes with energy, and not on its length. The second set of values has scattering in proportion to the density of states, which in doped crystals missed measurements by more, nearly always falling short, and sometimes had the wrong sign.", "Doping only moves the Fermi level in the static crystal's bands, which is crude at 10²¹ per cm³. Phonon drag and polarons are left out, and whether the crystal can be so doped or so heated isn't calculated.", "The remaining notes are on the crystal's structure and ground state.", "In a wide-gap oxide of Ti, V, Nb, Ta, Mo or W, the gap in r²SCAN is typically 0 to 15% below the measured edge of absorption, by our tests."], "caution": "Some of these results are doubtful; see the notes after them.", "structure": {"cell": {"a": 5.208, "b": 9.813, "c": 5.453, "beta": 98.59}, "sites": [["Ga", "4e", 0.3328, 0.187, 0.6557], ["Ti", "4e", 0.1673, 0.6167, 0.3273], ["O", "2a", 0, 0, 0], ["O", "4e", 0.0962, 0.2239, 0.3457], ["O", "4e", 0.3093, 0.001, 0.647], ["O", "4e", 0.431, 0.7172, 0.5244]], "relaxed_in": "r²SCAN", "starting_structure": "a calculated one from the Alexandria database"}, "values": {"net_doping_per_cm3": [1e+18, 1e+19, 1e+20, 1e+21], "seebeck_coefficient_microvolt_per_K": {"300 K": [-730, -532, -334, -147], "600 K": [-792, -593, -395, -197], "900 K": [-815, -617, -418, -218]}, "seebeck_coefficient_with_scattering_by_density_of_states_microvolt_per_K": {"300 K": [-680, -482, -287, -110], "600 K": [-762, -564, -366, -174], "900 K": [-803, -605, -407, -210]}, "seebeck_coefficient_by_axis_microvolt_per_K": {"best conducting": {"300 K": [-732, -534, -337, -149], "600 K": [-793, -595, -396, -198], "900 K": [-816, -617, -419, null]}, "second": {"300 K": [-728, -530, -333, -144], "600 K": [-789, -591, -393, -195], "900 K": [-813, -615, -416, -216]}, "third": {"300 K": [-727, -529, -333, -151], "600 K": [-793, -595, -396, -199], "900 K": [-822, -623, -425, -226]}}, "conductivity_over_relaxation_time_1e18_per_ohm_m_s": {"300 K": [0.0066, 0.066, 0.65, 5.9], "600 K": [0.0048, 0.048, 0.48, 4.4], "900 K": [0.0037, 0.037, 0.37, 3.4]}, "conductivity_over_relaxation_time_by_axis_1e18_per_ohm_m_s": {"best conducting": {"300 K": [0.0089, 0.089, 0.88, 8.1], "600 K": [0.0066, 0.066, 0.66, 6.1], "900 K": [0.0051, 0.051, 0.51, null]}, "second": {"300 K": [0.0086, 0.086, 0.85, 7.7], "600 K": [0.0062, 0.062, 0.61, 5.6], "900 K": [0.0047, 0.047, 0.46, 4.3]}, "third": {"300 K": [0.0023, 0.022, 0.22, 2.0], "600 K": [0.0017, 0.017, 0.16, 1.5], "900 K": [0.0013, 0.013, 0.13, 1.2]}}, "fermi_level_above_the_conduction_band_bottom_eV": {"300 K": [-0.16, -0.1, -0.04, 0.04], "600 K": [-0.37, -0.25, -0.13, 0.0], "900 K": [-0.61, -0.43, -0.25, -0.06]}, "conductivity_mass_in_electron_masses": {"300 K": [4.3, 4.3, 4.3, 4.8], "600 K": [5.8, 5.8, 5.9, 6.4], "900 K": [7.7, 7.7, 7.7, 8.3]}, "seebeck_mass_in_electron_masses": {"300 K": [6.2, 6.2, 6.2, 5.9], "600 K": [5.0, 5.0, 5.0, 4.7], "900 K": [4.0, 4.0, 4.0, 3.7]}, "highest_power_factor_over_relaxation_time_1e10_W_per_m_K2_s": {"300 K": 13, "600 K": 17, "900 K": 16}, "doping_at_that_power_factor_per_cm3": {"300 K": 7e+20, "600 K": 1e+21, "900 K": 1e+21}, "seebeck_coefficient_at_that_power_factor_microvolt_per_K": {"300 K": -171, "600 K": -197, "900 K": -218}, "gap_of_these_bands_eV": 3.76}, "ground_state": {"method": "r²SCAN", "program": "dft", "energy_above_hull_meV_per_atom": 97, "magnetic_order": "none"}, "notes_on_the_results": {"notes": ["The bands have a gap of 3.76 eV, against a gap of 3.76 eV without spin–orbit coupling.", "Within 0.3 eV of their bottom, the conduction bands have minima at a point near k = (0.22, 0, −0.38) (2 valleys) and at the zone-boundary point k = (0, 0.5, 0.5) (one valley, 0.12 eV higher). Here k is in the reciprocal axes of the conventional cell. Valleys with a barrier of under 15 meV between them count as one. Where two bands cross, the interpolation can make the crossing look like a valley.", "The sums count the calculated bands' states within 1.2 eV of the band edges, with BoltzTraP2's limit on the Fermi function's argument (fd._FD_XMAX) set to 60. For the second set, our script finds the mean squared velocity at each energy in bins of 0.005 meV, on up to eight randomly shifted k-meshes.", "BoltzTraP2 interpolated the bands from 595 k-points that symmetry leaves distinct, and misses further points near the edges by about 1 meV. The crystal's lattice planes lie up to 9.8 Å apart, so each k-point near a band edge was put on a line of 12 across the zone, at right angles to those planes. As a check, the sums were repeated with lines of half as many, and with a Fourier series that is smoother from one line to the next, each time with other random shifts. That changes the given tables of Seebeck coefficients and conductivities by 5% or less, with a coefficient's size taken as at least 86 μV/K and at most 500. Any that it changes by over 5%, or doesn't give, is null, as is an axis's coefficient wherever its conductivity is. So is any mass or power factor that rests on one, or itself changes by over 10%, or whose best doping isn't settled.", "The highest power factor is sought among the dopings of 10¹⁷ to 10²¹ per cm³ that give the coefficient the carriers' own sign, and leave the Fermi level within 0.5 eV of the gap. At 600 and 900 K it is still rising at one of those limits."]}, "run_times": {"this_property": ["r²SCAN+SOC single point with band energies, 3 runs (22 atoms, 40 k-points): from 34 s (bands at 52 k-points) to 47 s (bands at 101 k-points) on 16 vCPUs, summing to 2.0 min.", "r²SCAN+SOC single point with band energies, 2 runs (22 atoms, 40 k-points, bands at 192 k-points): 65 s to 1.7 min each on 16 vCPUs (Intel Xeon).", "BoltzTraP2, band interpolation and Boltzmann transport, 3 runs (22 atoms, 20 bands): from 22 s to 27 s (both of those: 595 irreducible k-points) on 4 vCPUs (AMD EPYC), summing to 75 s.", "BoltzTraP2, band interpolation and search for valleys (22 atoms, 20 bands, 217 irreducible k-points): 2 s on 4 vCPUs (Intel Xeon).", "Together these used 82 vCPU-minutes."]}}